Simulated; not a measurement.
{"formula": "La2Ni4PtAs3", "space_group": "P-4m2", "property": "electric field gradients and quadrupole couplings", "method": {"name": "r²SCAN", "program": "our DFT code", "known_error": "In our tests on 74 crystals, 83 quadrupole couplings of various elements lay typically 10% from the measured ones, and within 25% four times in five, though small ones can be far off."}, "notes": ["The gradients are for atoms at rest. Vzz is the tensor's principal value of largest size. A coupling is the size of eQVzz/h, for the isotope's tabulated quadrupole moment Q (Stone, IAEA, INDC(NDS)-0833, 2021). A site's number counts its element's sites in the structure's order.", "Spin–orbit coupling is left out, which can move the gradients at and beside Pt. In our tests it moved some heavy elements' by next to nothing, and Bi's in Bi₂Se₃ by over half."], "caution": "Some of these results are doubtful; see the notes after them.", "structure": {"cell": {"a": 4.201, "c": 9.682}, "sites": [["La", "2g", 0, 0.5, 0.248], ["Ni", "1a", 0, 0, 0], ["Ni", "1b", 0.5, 0.5, 0], ["Ni", "2g", 0, 0.5, 0.6324], ["Pt", "1c", 0.5, 0.5, 0.5], ["As", "1d", 0, 0, 0.5], ["As", "2g", 0, 0.5, 0.8754]], "relaxed_in": "r²SCAN", "starting_structure": "a calculated one from the Alexandria database"}, "values": {"sites": {"La": {"Vzz_1e21_V_per_m2": 1.36, "asymmetry": 0.17, "isotope": "139La", "quadrupole_coupling_size_MHz": 6.78, "highest_NQR_line_MHz": 1.45}, "Ni1": {"Vzz_1e21_V_per_m2": 0.85, "asymmetry": 0.0, "isotope": "61Ni", "quadrupole_coupling_size_MHz": 3.34, "highest_NQR_line_MHz": 1.67}, "Ni2": {"Vzz_1e21_V_per_m2": 1.72, "asymmetry": 0.0, "isotope": "61Ni", "quadrupole_coupling_size_MHz": 6.74, "highest_NQR_line_MHz": 3.37}, "Ni3": {"Vzz_1e21_V_per_m2": 3.16, "asymmetry": 0.19, "isotope": "61Ni", "quadrupole_coupling_size_MHz": 12.4, "highest_NQR_line_MHz": 6.22}, "Pt": {"Vzz_1e21_V_per_m2": null}, "As1": {"Vzz_1e21_V_per_m2": -10.9, "asymmetry": 0.0, "Vzz_axis": "along c", "isotope": "75As", "quadrupole_coupling_size_MHz": 82.2, "highest_NQR_line_MHz": 41.1}, "As2": {"Vzz_1e21_V_per_m2": 0.99, "asymmetry": 0.32, "Vzz_axis": "along c (towards a neighbouring Ni)", "isotope": "75As", "quadrupole_coupling_size_MHz": 7.41, "highest_NQR_line_MHz": 3.77}}}, "ground_state": {"method": "r²SCAN", "program": "our DFT code", "energy_above_hull_meV_per_atom": 79, "magnetic_order": "none"}, "notes_on_the_results": {"notes": ["In 10²¹ V/m², Vzz comes out as +8.76 (asymmetry 0.00) at Pt. That isn't given as a value, since it's what is left of large parts that cancel, on which our codes have disagreed.", "By Löwdin's projections, As1's p orbital along the axis of Vzz holds 1.30 electrons, and the two across it 1.22 each on average; As2's p orbital along the axis of Vzz holds 1.29 electrons, and the two across it 1.30 each on average. These counts move charge from anions to cations, so they compare only between sites with like neighbours, and to about 0.03 electron. In our tests an imbalance of under 0.2 electron followed the gradient poorly.", "The gradient at Ni1, Ni2 and Ni3 is less sure than the known error says. In our repeats of gradients over 0.3 × 10²¹ V/m² that passed our other checks, our DFT code's and VASP's sizes differed by over a quarter at 17 of 48 sites of Ni and 12 of 44 of Ir, against 4% of all others.", "At La, Ni1, Ni2 and Ni3, a coarser mesh of k-points may change the gradient by up to a quarter, or by 0.04 × 10²¹ V/m² where it is small."]}, "run_times": {"this_property": ["Our DFT code, r²SCAN single point with electric field gradients, 2 runs (10 atoms): 30 s (1,152 k-points) and 52 s (2,352 k-points) on 16 vCPUs (AMD EPYC).", "Our DFT code, r²SCAN single point (10 atoms, 576 k-points): 80 s on 4 vCPUs (AMD EPYC).", "Together these used 27 vCPU-minutes."]}}